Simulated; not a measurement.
{"formula": "Ca4GaAl", "space_group": "F-43m", "property": "orbital make-up of the electronic states", "method": {"name": "r²SCAN, with Löwdin's projections of the states", "program": "our DFT code", "known_error": "In our tests on 61 crystals, our DFT code and VASP agreed within 0.05 eV on a centre and 1 point on a share nine times in ten, but another choice of orbitals often changes a share by 10 to 60% of itself, and typically moves a centre by 0.1 eV, or by 0.3 for an early metal's d and 0.7 for a metal's p."}, "notes": ["Our DFT code projects the states on free atoms' orbitals, made orthogonal by Löwdin's method, and our own script averages over energy, so counts and shares are approximate."], "caution": "The crystal's structure or ground state is in some doubt; see the notes after the results.", "values": {"filled_shells": null, "shares_at_the_fermi_level_percent": null}, "structure": {"cell": {"a": 14.351}, "sites": [["Ca", "16e", 0.1027, 0.1027, 0.1027], ["Ca", "24f", 0.3055, 0, 0], ["Ca", "24g", 0.5523, 0.25, 0.25], ["Ga", "16e", 0.8904, 0.8904, 0.8904], ["Al", "16e", 0.3196, 0.3196, 0.3196]], "relaxed_in": "r²SCAN", "starting_structure": "a calculated one from the Alexandria database"}, "ground_state": {"method": "r²SCAN", "program": "our DFT code", "energy_above_hull_meV_per_atom": 39, "magnetic_order": "ferromagnetic", "kind_of_order_is_decided_in_this_method": false}, "notes_on_the_results": {"notes": ["A run for this analysis departs from the ground state's: a moment differs by 0.57 μB. So one of the two isn't converged, or they are in different states. For that reason its figures, which follow, don't count as the crystal's values. Filled states per atom, of the shells that this analysis covers, with their centre, and in brackets their mean energies around the 10% and the 90% mark: Ga 4s, 1.7 electrons at −5.88 eV (−6.49 to −3.38); Ga 4p, 3.6 electrons at −1.13 eV (−2.29 to −0.27); Al 3p, 2.9 electrons at −1.98 eV (−4.84 to −0.55). Energies are from the Fermi level, and states are counted down to −17 eV. A shell may have gaps between its marks, and a little weight in a distant band can pull either one far out.", "A run for this analysis departs from the ground state's: a moment differs by 0.57 μB. So one of the two isn't converged, or they are in different states. For that reason its figures, which follow, don't count as the crystal's values. States at the Fermi level, per eV and per atom of each element: Ca 3d 0.263, Ga 4s 0.006, Ga 4p 0.422 and Al 3p 0.142. So the states there are 52% Ca 3d, 21% Ga 4p, 7% Al 3p and 20% in other orbitals. The d shell of Ca is wide enough to take in part of its neighbours' states, so its share can be too high. All the states, of both spins, per eV and atom: 0.340 at the Fermi level. Below it they average 0.644 over 0.3 eV and 0.665 over 1.5 eV, and above it 0.613 and 0.788. Averaged over about 0.1 eV, the curve that gives those means has 0.777 at its own Fermi level, so the figures at the Fermi level depend much on how the states are smeared and sampled. Within 1.5 eV of the Fermi level, and averaged over about 0.1 eV, that density is highest (1.23) at +1.05 eV. It is lowest (0.50) at +0.75 eV.", "The remaining notes are on the crystal's structure and ground state.", "DFT often gives a metal weak moments that the real one lacks, so this one's may not be real."]}, "run_times": {"this_property": ["Our DFT code, r²SCAN single point with density of states, 6 runs (24 atoms, 8×8×8 k-mesh for the density of states, spin-polarised): from 2.9 min to 7.0 min (both of those: 7×7×7 k-mesh) on 16 vCPUs, summing to 26 min.", "Of these, the runs added for the analysis of the shells (methods run: r²SCAN) used 3.2 vCPU-hours.", "Of these, the runs added for the analysis of the Fermi level (methods run: r²SCAN) used 3.6 vCPU-hours.", "A calculation may also rest on runs that weren't added for it."]}}